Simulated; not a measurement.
{"formula": "Cs2TiF5", "space_group": "Pmmm", "property": "effective masses", "method": {"name": "r²SCAN+U without spin–orbit coupling or phonons, as the bare bands' conductivity masses, averaged over each edge's carriers at 300 K", "program": "The DFT code and BoltzTraP2 26.3.1"}, "notes": ["A carrier's mass is the harmonic mean over directions.", "The distance to the next band is the least at one k-point, among the states within 0.1 eV of the edge.", "The moments are held in their order, which a real crystal may have lost at 300 K. Another order, even of nearly the same energy, can halve or double a heavy mass.", "Values are capped at 50 mₑ. A heavier mass is only rough, and the interpolation's noise can make it far too light.", "These masses can depend strongly on the U, and with the same U two codes differed by a quarter in one of our tests. Real carriers in such a crystal may hop as small polarons, which are left out.", "The remaining notes are on the crystal's structure and ground state.", "In our tests on five chlorides and bromides, the gap in r²SCAN with a U was up to 1.5 eV too narrow. We have tested no fluoride, whose gap may be several eV too narrow.", "r²SCAN+U can choose the wrong magnetic order, or give one to a crystal that really has none.", "A U can give moments to a compound with one d electron that really has none, as it does the metal SrVO₃, and VO₂, whose ions really pair.", "With a U, an order of the d orbitals can distort a crystal far more than it really does."], "caution": "Some of these results are doubtful; see the notes after them.", "structure": {"cell": {"a": 4.1, "b": 6.528, "c": 6.689}, "sites": [["Cs", "1a", 0, 0, 0], ["Cs", "1g", 0, 0.5, 0.5], ["Ti", "1d", 0.5, 0, 0.5], ["F", "1c", 0, 0, 0.5], ["F", "4v", 0.5, 0.2069, 0.289]], "relaxed_in": "r²SCAN+U (U = 1.4 eV on Ti)", "starting_structure": "a calculated one, made by putting other elements into a structure from the Materials Project or the Crystallography Open Database and relaxing it with the learned potential PET-OMat"}, "values": {"electron_mass_mₑ": 17, "electron_masses_by_direction_mₑ": {"along a": 5.8, "along b": "over 50", "along c": "over 50"}, "electron_density_of_states_mass_mₑ": 18, "effective_density_of_conduction_states_at_300_K_per_cm3": 2e+21, "distance_to_the_next_conduction_band_of_its_spin_eV": 0.14, "hole_mass_mₑ": "over 50", "hole_masses_by_direction_mₑ": {"along a": "over 50", "along c": "over 50", "along b": "over 50"}, "hole_density_of_states_mass_mₑ": 29, "effective_density_of_valence_states_at_300_K_per_cm3": 4e+21, "distance_to_the_next_valence_band_of_its_spin_eV": "over 3"}, "ground_state": {"method": "r²SCAN+U", "program": "dft", "energy_above_hull_meV_per_atom": 0, "magnetic_order": "antiferromagnetic"}, "notes_on_the_results": {"notes": ["Electrons: 5.75 mₑ along a, 1700 along b and over 100000 along c, with a harmonic mean of 17.2. Their density-of-states mass, with all bands and valleys, is 18.4 mₑ. At the edge's own wavevector, the next band of its spin lies 0.17 eV higher. Among the states within 0.1 eV of the edge, that vertical distance falls to about 0.14 eV.", "Holes: 220 mₑ along a, 490 along c and 880 along b, with a harmonic mean of 380. Their density-of-states mass, with all bands and valleys, is 29.2 mₑ. At the edge's own wavevector, the next band of its spin lies 4.42 eV lower. Among the states within 0.1 eV of the edge, that vertical distance falls to about 4.32 eV.", "The magnetic cell is twice as large as the crystal's primitive cell. That folds the bands, so the next band can be the same one, brought from another wavevector.", "The remaining notes are on the crystal's structure and ground state.", "The crystal's relaxation began in space group P4/mmm with 8 atoms in the primitive cell, and didn't keep that symmetry."], "on_the_method": {"known_error": "We have no test on magnets or on bands as narrow as its electrons' and holes', whose masses depend strongly on the functional and the U, and whose real carriers often hop as small polarons."}}, "run_times": {"this_property": ["r²SCAN+U single point with band energies, 5 runs (16 atoms, 120 k-points, spin-polarised): from 10 s (bands at 2 k-points) to 1.9 min (bands at 320 k-points) on 16 vCPUs, summing to 3.8 min.", "BoltzTraP2, band interpolation and Boltzmann transport (16 atoms, 6 bands, 195 irreducible k-points): 4 s on 4 vCPUs (Intel Xeon).", "Together these used 61 vCPU-minutes."]}}